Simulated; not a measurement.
{"formula": "NbB", "space_group": "Cmcm", "property": "relaxed structure and ground state", "method": {"name": "vdW-DF2", "program": "VASP 6.6.1", "in_general": "The crystal is relaxed with density functional theory in VASP, a plane-wave PAW code, using vdW-DF2, a nonlocal van der Waals functional, with spin. DFT starts from a learned potential's guess (PET-MAD or PET-OMat) where that lies near the starting structure, and from the starting structure too where the guess goes far. A few collinear magnetic orders are tried wherever a moment survives, and the relaxation keeps the starting symmetry unless such an order lowers it. All this is at 0 K, for perfectly ordered crystals, without zero-point energy, spin–orbit coupling or a Hubbard U. VASP gives the energies, forces and stresses, and our own optimiser moves the atoms and the cell, with the stress corrected for the finite cutoff."}, "values": {"volume_Å3_per_atom": 11.97, "density_g_per_cm3": 7.19, "formation_energy_eV_per_atom": -0.608, "band_gap_eV": 0.0, "magnetic_order": "none"}, "structure": {"cell": {"a": 3.362, "b": 8.904, "c": 3.199}, "sites": [["Nb", "4c", 0, 0.1451, 0.25], ["B", "4c", 0, 0.4438, 0.25]], "relaxed_in": "vdW-DF2", "starting_structure": "a measured one from the Crystallography Open Database", "before_relaxation": {"space_group": "Cmcm", "cell": {"a": 3.298, "b": 8.724, "c": 3.166}, "sites": [["Nb", "4c", 0, 0.146, 0.25], ["B", "4c", 0, 0.444, 0.25]]}}, "measured": ["Measured at an unlisted temperature: a = 3.298 Å, b = 8.724 Å and c = 3.166 Å (Acta Chemica Scandinavica, 1950; COD 1511254). The relaxed volume is 5.1% larger. In the measured cell, the relaxed fractional coordinates put every atom within 0.01 Å of its measured place."], "notes_on_the_results": {"notes": ["Relaxed NbB: space group Cmcm, 4 atoms in the primitive cell, 11.97 Å³ per atom, 7.19 g/cm³", "Neighbours: Nb has 7 B (4 at 2.45, 2 at 2.46 and 1 at 2.66 Å) and 10 Nb at 2.98 to 3.36 Å. B has 2 B at 1.89 Å (116° apart) and 7 Nb (4 at 2.45, 2 at 2.46 and 1 at 2.66 Å).", "Formation energy: −0.608 eV per atom, from bcc Nb (space group Im-3m) and α-rhombohedral B (space group R-3m).", "Magnetism: no moments. No lower state came from starting with parallel spins.", "Band gap (vdW-DF2): none, so it is a metal. Its electrons could fill whole bands, but these overlap the next by at least 1.73 eV. The density of states at the Fermi level, averaged over about 0.1 eV, is 0.28 per eV per atom."]}, "run_times": {"this_calculation": ["VASP, vdW-DF2 single point, 3 runs (4 atoms, light settings): from 16 s (480 k-points) to 32 s (480 k-points, spin-polarised) on 16 vCPUs, summing to 72 s.", "The learned potential PET-OMat, finite-difference Hessian to precondition DFT's relaxation, 2 runs (4 atoms): 5 to 6 s each on 4 vCPUs (AMD EPYC).", "VASP, vdW-DF2 relaxation, 2 runs (4 atoms, 4 steps): 96 s (400 k-points) and 3.6 min (2,304 k-points) on 16 vCPUs.", "VASP, vdW-DF2 single point with band energies (4 atoms, 864 k-points, bands at 369 k-points): 51 s on 16 vCPUs (Intel Xeon).", "Together these used 2.0 vCPU-hours."]}}